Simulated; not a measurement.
{"formula": "Ga4TiO8", "space_group": "C2/m", "property": "point defect", "of": {"defect": "Ce on Ga's site", "site": ["Ga", "4i", 0.2402, 0, 0.6362]}, "method": {"name": "r²SCAN supercell at one k-point, searched from several starting structures in PBEsol, corrected for its size, and set against HSE06's band edges", "program": "VASP 6.6.1, with our DFT code for the band edges and the permittivity, and pydefect 0.10.1 for the correction", "known_error": "Levels of a 4f shell weren't checked against measurement, but in r²SCAN Eu's lay 1.1 and 2.9 eV nearer the valence band, in two crystals, than an empirical model of spectra puts them; formation energies were 0.5 eV off for Schottky and Frenkel pairs, nearly all in halides, and a like calculation of neutral oxygen vacancies was 0.8 eV off."}, "notes": ["Charges from +1 to −1 were calculated, in a supercell of 65 atoms whose images lie 9.5 Å apart. There, at one mean-value k-point, away from Γ, VASP relaxed eleven defect structures with PBEsol, and then, with r²SCAN, the best at each charge that the defect held. A relaxation stops, often at its first step in the second functional, once it is predicted to gain under 4 meV more in the first or 8 meV in the second, and that gain is counted. One that runs out of steps may have up to 50 meV left. The size correction (after Kumagai and Oba) uses a static permittivity of 10 to 79 by axis. Of two sites it is on the one that is lowest at a charge of +1, by 0.38 eV in PBEsol. Its other charges were started only there, and on another site its levels may differ.", "Only the nearest neighbours are listed, so longer bonds may be left out. In such a compound of Ti, HSE06's gap may be too wide as well as too narrow, and the levels' depths err with it. The edges' error also passes into the formation energies of charged states, and of those with a shallow or localised carrier.", "The remaining notes are on the crystal's structure and ground state.", "The gap in r²SCAN is typically 20 to 30% too narrow, by our tests."], "caution": "Some of these results are doubtful; see the notes after them.", "structure": {"cell": {"a": 12.234, "b": 3.023, "c": 9.495, "beta": 124.29}, "sites": [["Ga", "4i", 0.2402, 0, 0.6362], ["Ga", "4i", 0.4642, 0, 0.2877], ["Ti", "2a", 0, 0, 0], ["O", "4i", 0.1076, 0, 0.6891], ["O", "4i", 0.1657, 0, 0.2202], ["O", "4i", 0.3547, 0, 0.5406], ["O", "4i", 0.4428, 0, 0.0794]], "relaxed_in": "r²SCAN", "starting_structure": "a calculated one from the Materials Project"}, "values": {"host_band_gap_eV": 4.26, "stable_charges": [1, 0], "further_charges_may_be_stable": true, "transition_levels": [{"charges": "+1/0", "above_valence_band_eV": null, "below_conduction_band_eV": null}], "formation_energy_with_fermi_level_at_valence_band_top_eV": {"+1": -1.06, "0": null}, "formation_energy_with_fermi_level_in_mid_gap_eV": 1.07, "growth_for_these_energies": {"favours_the_defect": "most", "chemical_potentials_from_elements_at_0_K_eV": {"Ce": -6.1, "Ga": -1.43}, "in_equilibrium_with": ["solid Ga₂O₃ from the Materials Project", "solid TiO₂ from the Materials Project", "solid Ce₂Ti₄O₁₁ (structure by analogy)"]}, "unpaired_electrons": {"+1": 0, "0": 1}}, "ground_state": {"method": "r²SCAN", "program": "our DFT code", "energy_above_hull_meV_per_atom": 5, "magnetic_order": "none"}, "notes_on_the_results": {"notes": ["Aligned by the mean electrostatic potential, HSE06's valence-band top lies 0.79 eV below r²SCAN's, and its conduction-band bottom 0.51 eV above r²SCAN's, whose gap is 2.97 eV with the supercell's settings. Unless it is said below, a deep level stays put while those edges move, so its depth changes by that edge's shift.", "It isn't known whether the defect can turn negative.", "At a charge of +1, it has 6 O at 2.10 to 2.36 Å, where Ga had 6 O at 1.92 to 2.06 Å, and lies 0.3 Å off the site. At a charge of 0 the defect has the localised electron. 99% of its orbital is on one Ce. The Ce's 8 bonds to O, of 2.10 to 3.15 Å, change by between −0.02 and +0.12 Å.", "These energies put the crystal 5 meV per atom above its competing phases of other formulas, which is within the functional's error, so it is taken as level with them, which narrows the chemical potentials' range or fixes them.", "The following capture's numbers are only for information, and aren't settled, since the energy of one of its two charges isn't. At a charge of 0 the defect can capture a hole from the valence-band top, which frees 2.73 eV. The atoms then move, by 1.4 amu^½ Å in mass-weighted distance, and give 0.78 eV to phonons, so the emission peaks at 1.95 eV. Of that relaxation, 0.40 eV is the correction for the cell's size, mostly for the ions' polarisation beyond it. The motion and its forces are only those within the cell. By the forces that set off that motion, the phonons' mean energy is 74 meV, and so the Huang–Rhys factor is 10. That makes the band 0.56 eV wide at half its height in the cold, and 0.60 eV at 300 K. The two states' parabolas cross 1.2 eV up, which is the classical barrier to capture without light. Any error in HSE06's gap passes into these energies.", "Where Ce has a partly filled d or f shell, its levels are less sure, since r²SCAN misplaces such a shell. Spin–orbit coupling is left out, though it is strong in the f shell of Ce. At a charge of −1 the extra electrons spread widely from each of the search's usual starting structures that settled in PBEsol, whose conduction band lies too low. So four distorted starting structures were relaxed again at a k-point where that band lies 0.05 eV higher. None gave a settled structure with those electrons localised in the gap. A DX centre isn't ruled out.", "At a charge of 0 the electron settles deeply on Ce, whose empty levels r²SCAN may put far too low, so that charge's energy and levels aren't settled.", "These numbers aren't settled, and are only for information. With the Fermi level at the valence-band top, the formation energy came out at 1.67 eV at a charge of 0. A localised carrier's energy is from an orbital of the distorted cell without it, and moves with its band edge from r²SCAN to HSE06. Counted from the valence-band top, the runs put the level (+1/0) at 2.73 eV.", "O₂ is taken as no richer than at 1000 K and 1 bar, and all else is at 0 K. With the Fermi level less than 1.06 eV above the valence-band top its energy is below zero, so it would form until it had pushed the Fermi level back."]}, "run_times": {"this_property": ["Our DFT code, r²SCAN single point (13 atoms, 81 k-points): 9 s on 4 vCPUs (AMD EPYC).", "Our DFT code, HSE06 single point with band energies (13 atoms, 81 k-points, bands at 1 k-point): 51 s on 16 vCPUs (AMD EPYC).", "Our DFT code, r²SCAN single point with band energies (13 atoms, 135 k-points, bands at 4 k-points): 10 s on 4 vCPUs (AMD EPYC).", "Our DFT code, r²SCAN DFPT Γ-point phonons, permittivity and Born charges with their ground state (13 atoms, 81 k-points, further k-points of its own for the field's response): 31 s on 16 vCPUs (AMD EPYC).", "Our DFT code, r²SCAN DFPT Γ-point phonons with their ground state (13 atoms, 240 k-points): 30 s on 16 vCPUs (AMD EPYC).", "pydefect, finite-size charge corrections, 15 runs: 2 to 3 s each on 4 vCPUs (AMD EPYC), summing to 40 s.", "Its runs, timed or not, include those on the perfect crystal, and any on an element, but not those behind its hull of competing phases."]}}